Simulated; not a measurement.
{"formula": "Sr3Pd4Ga4", "space_group": "I-43m", "property": "orbital make-up of the electronic states", "method": {"name": "r²SCAN, with Löwdin's projections of the states", "program": "our DFT code", "known_error": "In our tests on 61 crystals, our DFT code and VASP agreed within 0.05 eV on a centre and 1 point on a share nine times in ten, but another choice of orbitals often changes a share by 10 to 60% of itself, and typically moves a centre by 0.1 eV, or by 0.3 for an early metal's d and 0.7 for a metal's p."}, "notes": ["Our DFT code projects the states on free atoms' orbitals, made orthogonal by Löwdin's method, and our own script averages over energy, so counts and shares are approximate.", "A shell's centre is the mean energy of the middle 80% of its filled states, over all its element's atoms, and its marks are the means around their 10% and 90% points. Its count includes its share of the bonds, so a formally empty shell has one too.", "Energies are from the Fermi level, and states are counted down to −12 eV, or −17 for Ga 4s and Ga 4p. A shell may have gaps between its marks, so its centre is a mean and needn't be a level. Weight in a distant band can pull a mark far out, and the centre too.", "Densities of states are of both spins, and are converged to about 5%, except beside narrow peaks and in dips. Those at the Fermi level are averaged over about 0.1 eV, so beside a steep edge they take in its tail.", "The rest of the states lies in shells that aren't named, such as most elements' outer s, or in no orbital, as between the atoms. Most metals' empty p shells aren't projected on, so their neighbours' counts and shares take in part of that weight.", "The empty d shell of Sr is projected on for the shares, and not for the counts.", "The d shell of Sr is wide enough to take in part of the neighbours' states, so its weight at the Fermi level can be too high."], "values": {"filled_shells": {"Pd 4d": {"electrons_per_atom": 9.3, "centre_eV": -3.39, "lower_mark_eV": -4.8, "upper_mark_eV": -2.3}, "Ga 4s": {"electrons_per_atom": 1.4, "centre_eV": -6.33, "lower_mark_eV": -7.7, "upper_mark_eV": -1.8}, "Ga 4p": {"electrons_per_atom": 2.4, "centre_eV": -2.29, "lower_mark_eV": -4.6, "upper_mark_eV": -0.4}}, "states_at_the_fermi_level_per_eV_per_atom": 0.25, "mean_states_per_eV_per_atom_in_ranges_from_the_fermi_level": {"−1.5 to 0 eV": 0.45, "−0.3 to 0 eV": 0.31, "0 to 0.3 eV": 0.27, "0 to 1.5 eV": 0.43}, "shares_at_the_fermi_level_percent": {"Ga 4p": 43, "Sr 4d": 24, "Pd 4d": 17, "Ga 4s": 7, "the rest": 9}, "states_at_the_fermi_level_per_eV_per_atom_of_its_element": {"Sr 4d": 0.22, "Pd 4d": 0.11, "Ga 4s": 0.046, "Ga 4p": 0.3}}, "structure": {"cell": {"a": 7.861}, "sites": [["Sr", "6b", 0, 0.5, 0.5], ["Pd", "8c", 0.1332, 0.1332, 0.1332], ["Ga", "8c", 0.3128, 0.3128, 0.3128]], "relaxed_in": "r²SCAN", "starting_structure": "a calculated one from the Alexandria database"}, "ground_state": {"method": "r²SCAN", "program": "our DFT code", "energy_above_hull_meV_per_atom": 15, "magnetic_order": "none"}, "notes_on_the_results": {"notes": ["Within 1.5 eV of the Fermi level the density of states, per eV and atom and averaged over about 0.1 eV, is highest (0.78) at +0.45 eV. It stays above half of that from +0.28 to +1.13 eV. Within 1.5 eV of the Fermi level it is lowest (0.19) at the upper end of that range."]}, "run_times": {"this_property": ["Our DFT code, r²SCAN single point with density of states, 2 runs (11 atoms, 7×7×7 k-mesh, 12×12×12 k-mesh for the density of states): 22 to 25 s each on 16 vCPUs (AMD EPYC).", "Of these, the runs added for the analysis of the shells (methods run: r²SCAN) used 5.9 vCPU-minutes.", "Of these, the runs added for the analysis of the Fermi level (methods run: r²SCAN) used 6.7 vCPU-minutes.", "A calculation may also rest on runs that weren't added for it."]}}